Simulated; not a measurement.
{"property": "migration barrier of a dopant or an impurity", "host": "SnO", "host_structure": "tetragonal", "guest": "Ti", "defect": "interstitial Ti", "charge": 2, "unpaired_electrons": 0, "choice_of_charge": "A rough first look in r²SCAN tried the charges +4, +3 and +2, and set aside +3, for which it had no lowest form that held its carriers. This one was taken as the lowest of the rest over part of the gap. It needn't be the stable one at a given Fermi level.", "definition": "The highest point of the lowest path that was found on which the guest can travel without end in at least one direction, counted from the defect's lowest form (a form is a relaxed local minimum), at a fixed charge and spin. As for diffusion in equilibrium, the path needn't pass through that form, though a guest that starts there has to get out of it first. The guest may take a host atom's site while that atom stays beside it (within 3.3 Å for the lowest form, unless the path has a lower one, and about 4.7 Å on the way, or 0.3 Å more in the larger cell). It leaves out the energy to form the defect, and any trapping at others.", "method": "Plane-wave PAW DFT in our DFT code, on the host's r²SCAN lattice, with the supercell fixed and all atoms free. Forms were relaxed from many starts and joined by climbing-image elastic bands, in r²SCAN at 420 eV, in 64 sites with one mean-value k-point. The search then went on from its low forms and hops in 216 sites with one mean-value k-point. In all it took 339 relaxations and 308 bands in r²SCAN. r²SCAN's barrier is from single points on the deciding structures, at 520 eV with 2×2×2 k-points. HSE06's adds to each of those the change from r²SCAN to HSE06 in the 64-site cell, where both relaxed the forms and the bands. HSE06 had no search of its own. The barrier has no spin polarisation. Single points at 420 eV, with the searches' k-points, then tested the lowest form and the highest saddle against r²SCAN's triplet and, if that lay under 2.5 eV above, against a start with opposite spins. Warnings about magnetism can come from those. A charged cell has a uniform background, and no correction, which would nearly cancel in a barrier. There is no zero-point, thermal, spin–orbit or added dispersion term.", "known_errors": "Against measured barriers of interstitials, r²SCAN missed 13 in covalent semiconductors, mostly silicon, by 0.11 eV on average (at worst 0.75 too low); 5 of H, Li and He in TiO₂, SnO₂ and In₂O₃ by 0.42 eV on average (at worst 1.15 too low); and 10 loosely measured ones, most in nitrides, by 0.43 eV on average (at worst 1.15 too low). HSE06 did about as well. None was of a halogen or in HfO₂, ZrO₂ or Al₂O₃, and a measured barrier can include trapping or be along a harder direction. The search can miss a lower form or path. A second one, with other random starts and twice the effort, moved 3 of 97 barriers by over 0.1 eV. VASP, on the same structures, came within 0.02 eV of 18 r²SCAN barriers of closed-shell defects in hosts with a gap, on average, and 0.11 at worst.", "doubts": ["Some of these results are doubtful; see the notes after them."], "migration_barrier_eV": {"r2SCAN": 2.3, "HSE06": null}, "r2SCAN_barrier_is_for_travel": "within the (0 0 1) plane", "why_null": {"HSE06": "In the smaller cell the highest point of its hop was an end that had to be held in place, so HSE06's change wasn't taken at a saddle."}, "directions": {"about": "These are r²SCAN's as relaxed, and those by extent count from form A. Directions and planes are in the conventional cell, and stand for their equivalents, which together may span more dimensions than one path does. All but the lowest had a lighter search, and so are upper bounds.", "r2SCAN_barriers_by_extent_of_travel_eV": {"within the (0 0 1) plane": 2.3}}, "path": {"about": "Structures and energies here are r²SCAN's as relaxed, before the final single points, and energies count from form A. A letter stands for all of a form's copies by symmetry, and a hop may be taken either way. Up to five of the lowest forms are listed, with those on the path. Other atoms than those named may lie well off their sites.", "forms": {"A": {"r2SCAN_energy_eV": 0.0, "is": "Ti between the sites, with a displaced Sn atom 2.7 Å from it. Nearest to the guest are 4 O at 1.91 to 1.92 Å."}, "B": {"r2SCAN_energy_eV": 0.54, "is": "Ti between the sites, with a displaced Sn atom 2.7 Å from it. Nearest to the guest are 4 O at 1.85 to 1.94 Å."}, "C": {"r2SCAN_energy_eV": 0.8, "is": "Ti 1.0 Å from a site of Sn, with a displaced Sn atom 2.7 Å from it. Nearest to the guest are 4 O at 1.93 to 1.94 Å."}, "D": {"r2SCAN_energy_eV": 0.82, "is": "Ti 0.7 Å from a site of Sn, with a displaced O atom 1.8 Å from it, and a host atom on another element's site. Nearest to the guest are 4 O at 1.77 to 1.86 Å."}, "E": {"r2SCAN_energy_eV": 0.87, "is": "Ti 0.8 Å from a site of Sn, with a displaced O atom 1.8 Å from it, and a host atom on another element's site. Nearest to the guest are 4 O at 1.75 to 1.91 Å."}, "F": {"r2SCAN_energy_eV": 1.03, "is": "Ti between the sites, with a displaced Sn atom 2.7 Å from it. Nearest to the guest are 4 O at 1.88 to 1.93 Å."}, "G": {"r2SCAN_energy_eV": 1.92, "is": "Ti between the sites, with a displaced O atom 1.8 Å from it. Nearest to the guest are 4 O at 1.77 to 1.98 Å."}, "H": {"r2SCAN_energy_eV": 2.27, "is": "Ti between the sites. Nearest to the guest are 4 O at 1.81 to 2.02 Å."}}, "hops": [{"hop": 1, "between": ["B", "A"], "largest_moves": "Sn by 1.6 Å", "r2SCAN_energies_along_it_eV": [0.54, 0.64, 0.44, 0.19, 0.03, 0.0]}, {"hop": 2, "between": ["B", "F"], "largest_moves": "O by 1.2 Å", "r2SCAN_energies_along_it_eV": [0.54, 0.55, 0.77, 1.04, 1.03]}, {"hop": 3, "between": ["G", "F"], "largest_moves": "O by 2.1 Å, O by 2.0 Å, O by 2.0 Å, Sn by 1.6 Å, O by 1.3 Å, O by 1.2 Å and Ti by 0.7 Å", "r2SCAN_energies_along_it_eV": [1.92, 2.06, 1.88, 1.86, 1.85, 1.61, 1.29, 1.02]}, {"hop": 4, "between": ["G", "H"], "largest_moves": "O by 1.5 Å, O by 1.1 Å and Ti by 0.8 Å", "r2SCAN_energies_along_it_eV": [1.92, 1.97, 2.1, 2.21, 2.24, 2.3, 2.27], "is_the_highest": true}, {"hop": 5, "between": ["G", "H"], "largest_moves": "O by 1.9 Å and Ti by 0.5 Å", "r2SCAN_energies_along_it_eV": [1.92, 1.97, 2.11, 2.21, 2.22, 2.24, 2.28, 2.27]}], "a_sequence_of_hops_that_repeats": [1, 2, 3, 4, 5, 3, 2, 1], "at_the_highest_saddle": "Nearest to the guest are 4 O at 1.80 to 2.00 Å."}, "other_spins_with_energies_over_this_lowest_form": [{"unpaired_electrons": 2, "lowest_form_eV": {"r2SCAN_in_the_smaller_cell": 0.53}, "top_of_its_path_eV": {"r2SCAN_in_the_smaller_cell": 1.9}}], "r2SCAN_as_relaxed_by_sites_in_the_supercell_eV": {"64": 1.89, "216": 2.3}, "structures": {"about": "The cells are the host's r²SCAN ones. The atoms are those within 4.5 Å of the guest, in Å from it, as r²SCAN relaxed them. The saddle needn't lie beside the lowest form.", "space_group": "P4/nmm (129)", "conventional_cell_ang": [[3.808, 0.0, 0.0], [0.0, 3.808, 0.0], [0.0, 0.0, 4.94]], "supercell_ang": [[-11.423, 11.423, 0.0], [-11.423, -11.423, 0.0], [11.423, 0.0, 14.819]], "lowest_form": ["Ti 0.00 0.00 0.00", "O -1.90 0.01 0.26", "O 0.00 -1.90 0.26", "O 0.01 1.90 0.25", "O 1.90 -0.01 0.25", "Sn 0.00 0.00 -2.71", "Sn -2.06 -2.05 1.28", "Sn 2.06 -2.05 1.28", "Sn -2.05 2.06 1.28", "Sn 2.05 2.06 1.27", "Sn 0.01 0.01 3.73", "Sn 0.00 -3.76 -1.12", "Sn 3.77 0.00 -1.12", "Sn -3.77 0.01 -1.11", "Sn 0.00 3.78 -1.12", "O -3.81 -1.90 -0.01", "O 1.92 -3.80 -0.02", "O 3.80 1.92 -0.02", "O -1.92 -3.80 0.00", "O -1.91 3.81 -0.01", "O -3.80 1.92 0.00", "O 3.81 -1.91 -0.01", "O 1.91 3.82 -0.01"], "highest_saddle": ["Ti 0.00 0.00 0.00", "O -1.57 0.87 0.15", "O 1.69 -0.69 0.69", "O -0.48 -1.93 0.11", "O 0.82 1.78 -0.36", "Sn -1.32 -1.51 -1.84", "Sn 1.75 1.18 1.79", "Sn -1.09 2.74 -1.07", "Sn 1.12 -2.85 1.23", "Sn 3.10 -0.87 -0.94", "O -3.02 -1.42 -0.58", "O 3.29 1.26 0.35", "Sn -3.22 1.13 1.34", "Sn -0.84 -0.84 3.84", "O 2.91 -2.85 -0.05", "Sn 0.94 0.86 -3.89", "Sn 2.89 2.71 -1.13", "Sn -2.97 -2.74 1.03", "O -3.06 2.95 0.21"]}, "notes_on_the_results": {"doubts": ["r²SCAN's barrier changed by +0.40 eV from the smaller supercell to the larger, so it may not be converged in the cell's size."]}, "warnings_in_any_run_including_those_set_aside": {"cutoff_below_recommended": "The cutoff of 420 eV is below the recommended 500 eV.", "changed_orbitals": "An atom's p, d or f electrons moved to other orbitals or atoms between two SCF runs.", "neb_electronic_states": "The barrier may be based on energies from two different electronic states.", "barrier_in_doubt": "The path is highest at an end point, so it has no barrier, to the accuracy of force_tolerance.", "neb_end_point": "The last end point has a residual force of 0.803 eV/Å, so the barrier from this end point is underestimated.", "lost_moment": "An atom or the cell lost its initial magnetic moment.", "changed_spin": "The magnetic moment of an atom or the cell changed by 0.4 Bohr magnetons between two SCF runs."}, "run_times": ["a first look at one charge, with several r²SCAN relaxations side by side, in our DFT code (65 atoms): 1,100 s on 16 vCPUs (AMD EPYC).", "a stretch of the search, which is many r²SCAN relaxations and elastic bands, in our DFT code, 24 runs (65 to 217 atoms): 1,423 to 7,532 s each on 16 vCPUs (AMD EPYC, Intel Xeon).", "r²SCAN single point, in our DFT code, 6 runs (65 atoms): 14 to 25 s each on 16 vCPUs (AMD EPYC, Intel Xeon).", "r²SCAN single point, at the higher cutoff and on the finer mesh, in our DFT code, 5 runs (217 atoms): 353 to 459 s each on 16 vCPUs (AMD EPYC).", "relaxations in r²SCAN and then in HSE06, in our DFT code (65 atoms): 104 s on 16 vCPUs (AMD EPYC).", "elastic bands in r²SCAN and then in HSE06, with their ends' relaxations, in our DFT code, 4 runs (65 atoms): 450 to 1,124 s each on 16 vCPUs (AMD EPYC).", "HSE06 single point, in our DFT code (65 atoms): 64 s on 16 vCPUs (AMD EPYC).", "r²SCAN single points that test a closed shell against spin-polarised states, in our DFT code (217 atoms): 933 s on 16 vCPUs (AMD EPYC).", "r²SCAN and HSE06 single points that test a closed shell against spin-polarised states, in our DFT code, 2 runs (65 atoms): 416 to 435 s each on 16 vCPUs (AMD EPYC)."]}